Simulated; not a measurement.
{"formula": "MgH2Se2O8", "space_group": "P2_1/c", "property": "refractive index and optical absorption", "method": {"name": "r²SCAN by independent particles, moved to HSE06's gap, without excitons, local fields, phonons or spin–orbit coupling", "program": "dft", "known_error": "In our tests on 54 crystals with direct gaps over 1.2 eV, it missed the refractive index measured below the gap by 3% on average, while Abbe numbers were about a quarter too high, and absorption near the edge was often only half the measured."}, "notes": ["The remaining notes are on the crystal's structure and ground state.", "The gap in r²SCAN is typically 20 to 30% too narrow, by our tests."], "structure": {"cell": {"a": 5.096, "b": 8.629, "c": 8.284, "beta": 118.62}, "sites": [["Mg", "2a", 0, 0, 0], ["H", "4e", 0.4318, 0.0111, 0.6408], ["Se", "4e", 0.3322, 0.6819, 0.2806], ["O", "4e", 0.0505, 0.6295, 0.3068], ["O", "4e", 0.3067, 0.6366, 0.7183], ["O", "4e", 0.3118, 0.5856, 0.0928], ["O", "4e", 0.3458, 0.1468, 0.0419]], "relaxed_in": "r²SCAN", "starting_structure": "a measured one from the Crystallography Open Database"}, "values": {"refractive_index_at_long_wavelengths": 1.64, "electronic_permittivity": 2.69, "refractive_index_at_589_nm": 1.66, "refractive_index_at_589_nm_by_polarisation": {"at 5° from c": 1.64, "along b": 1.65, "nearly perpendicular to the bc plane": 1.68}, "birefringence_at_long_wavelengths": 0.039, "birefringence_at_589_nm": 0.04, "abbe_number": 56, "onset_of_direct_absorption_at_1_per_μm_eV": 6.37, "onset_above_band_gap_eV": 0.6, "onset_of_direct_absorption_at_10_per_μm_eV": 6.94, "direct_absorption_at_589_nm_per_μm": 0, "efficiency_of_an_ideal_solar_cell_0.5_μm_thick_by_direct_absorption_percent": 0.0}, "ground_state": {"method": "r²SCAN", "program": "dft", "energy_above_hull_meV_per_atom": 9, "magnetic_order": "none"}, "notes_on_the_results": {"notes": ["Every transition is moved up by 1.35 eV, which makes the least direct gap 5.76 eV, as in HSE06. That is also its band gap.", "The transition across r²SCAN's least direct gap, at Γ, is forbidden or nearly so: its Kane energy 2|p|²/m is under 0.01 eV. The first transition at that point whose mean Kane energy is 1 eV or more lies 0.87 eV higher.", "Direct absorption that is under 1 per μm, but can still matter in a thick piece, begins at the least direct gap of 5.76 eV.", "Some polarisation reaches 1 per μm at 6.33 eV, and at 6.60 eV all of them do, a spread of 0.26 eV. The first polarisation lies at 9° from a and the last perpendicular to the ab plane, 81° apart.", "Up to 13 eV, the mean ε₂, smoothed, has peaks of 2.4 at 8.2 eV, 3.7 at 10.5 eV, 3.3 at 11.5 eV and 3.2 at 12.2 eV.", "The onsets share the error of HSE06's gap. In our tests on crystals other than halides to which it gave 4 to 6 eV, HSE06 missed 14 measured band gaps by 0.4 eV on average, nearly always too narrow, and 28 edges of absorption by as much, either way."]}, "run_times": {"this_property": ["HSE06 single point with band energies (26 atoms, 20 k-points, bands at 6 k-points): 26 s on 16 vCPUs (AMD EPYC).", "r²SCAN single point with independent-particle optics, 2 runs (26 atoms, 60 k-points): 31 s (1 k-point for the optics, 43 empty bands) and 8.6 min (72 empty bands) on 4 vCPUs (AMD EPYC).", "Together these used 43 vCPU-minutes."]}}